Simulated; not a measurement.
{"title": "Selective deposition: AlMe₂(OiPr) [isopropoxodimethylaluminium] on a layer of the inhibitor AcOH [acetic acid] on amorphous Al₂O₃ with 7.2 OH per nm²", "layer": {"each_molecule_binds_by": "AcOH + OH* → C₂H₃O₂* + H₂O", "molecules_in_the_full_cell": 6, "molecules_per_nm2": 5.4, "note": "The layer is taken as given here, whether or not it would form and last at a process's temperature."}, "notation": "A star marks what is bound to the surface, and an inhibitor's group is written as its formula in square brackets.", "series": [{"series": "Selective deposition: AlMe₂(OiPr) [isopropoxodimethylaluminium] on a layer of AcOH [acetic acid] on each surface", "what_changes": "the surface"}, {"series": "Selective deposition: each precursor on a layer of AcOH [acetic acid] on amorphous Al₂O₃ with 7.2 OH per nm²", "what_changes": "the precursor"}, {"series": "Selective deposition: AlMe₂(OiPr) [isopropoxodimethylaluminium] on a layer of each inhibitor on amorphous Al₂O₃ with 7.2 OH per nm²", "what_changes": "the inhibitor"}], "method": {"slab": "The slab was cut from a glass that the learned potential PET-MAD-S 1.6 quenched from the melt, and that r²SCAN+rVV10 relaxed to zero stress. Its lower part is held, and carries three split water molecules. That potential placed the water, and annealed the slab, and r²SCAN+rVV10 then chose among several forms. Learned potentials proposed the layer's packing. For this record DFT relaxed all but the 52 held atoms of the slab's 141 (Al₃₆C₁₂H₂₆O₆₇), in a periodic cell of 10.36 by 10.70 Å at 90° (1.11 nm²) that is 32.5 Å high. Those atoms and that height are the full layer's.", "dft": "Plane-wave PAW DFT, with a cutoff of 540 eV (around which the plane waves fade out), the Γ point alone, Gaussian smearing of 0.01 eV and a dipole correction. Each gas is one molecule in a box, at the same cutoff. Structures were converged on r²SCAN+rVV10's own forces, to 0.05 eV/Å, or at worst 0.1, unless a doubt says otherwise, by our optimiser, in which a learned potential only chooses the next point. Each energy is then a single point with a search for lower electronic states, magnetic ones included. The values in HSE06-D3(BJ), optB88-vdW, rev-vdW-DF2 and ωB97M-V are such single points on r²SCAN+rVV10's structures, and not those methods' own minima or saddles.", "search": "The structures were proposed by the potential PET-MAD (PET-MAD-S 1.6, learned from r²SCAN without spin), with D3(BJ) added. For binding, the whole precursor was dropped on the layer from up to 32 starts, and the lowest were briefly annealed with the layer. A reaction's own start counts as bound too, unless the potential's way in to it has a hump that would hinder it. A lower start behind such a hump is noted, or listed as a reaction if it binds by over 1.8 eV. Each search's energies count from the lowest, in DFT, of a few forms of the layer alone, among them any lower one that it had itself made. These reactions were searched, unless a note says otherwise: the sort that is fastest on the clean face and up to two others, at the roomiest places that the layer leaves, and the likeliest of a few sorts of attack on the inhibitor. For each, the precursor was lowered into the layer from up to 32 starts, held with its bonds half made, and annealed. The lowest structures were climbed to saddles, or scanned along those bonds. Where the top was low, the precursor was also drawn back out by stages, to look for a higher point on its way in. DFT then converged the best path's top and its products, but didn't follow the path between them. A saddle has a negative curvature in DFT along the reacting bonds, and may have soft unstable motions besides. Where none was reached, the top is a structure that springs held, without the springs' energy, which can lie above or below the true saddle. Where the way in has a top too, the values are for the one whose free energy at 500 K is estimated to be higher, and each rate takes whichever is higher by its own method and temperature. A second learned potential also annealed some of the best structures, and its structure is used where DFT found that clearly lower. A lower pose or path, or another reaction altogether, may exist.", "states": "All of these are r²SCAN+rVV10's, unless a key names another method. An atom's number is its place in the cell, and a bonded neighbour is any atom within about 1.3 times the sum of the covalent radii, which at a saddle can be a mere contact. Energies count from the surface before the step, with any arriving gas far away. A slab's gap and edges are those of the whole thin slab at its k-points, surface states and underside included, so they aren't the material's own. The dipole is the whole cell's, and is positive where its positive end is on top. The room above a site is the mean distance to the inhibitors' nearest heavy atom from points 1.5, 3 and 4.5 Å above it, each counted up to 6 Å. Positions are those of the precursor and the atoms that hold it, with the vacuum along +z.", "rates": "Rates are by transition-state theory, from each named method's energies on r²SCAN+rVV10's structures, with a value for each temperature. The spread is the range of the methods' logarithms. rev-vdW-DF2 and optB88-vdW are close kin, so their agreement shows little. Gases are ideal, with their translation, rigid rotation, symmetry number and spin. Calculated vibrations are r²SCAN+rVV10's harmonic ones, of the whole molecule and of the surface's light atoms that it engages. A small imaginary one counts as real, and any under 50 cm⁻¹ is raised to that. Estimated vibrations come from a rule of ours, which turns a gas's rigid motions into soft vibrations and is fitted to calculated ones, so their prefactors are only typical ones. On 919 calculated states, most of them outside that fit, it misses the free energy's thermal part by 12% on average (about 13-fold in a rate at 280 °C), and by far more with bulky ligands, so it's shifted to match a like calculated state where there is one. For a bulky precursor that is bonded or reacting on an insulator's layer, that shift instead comes from fits of ours to how tightly its structure is held, made on about 4,000 calculated states. With each face left out in turn, they miss those states' thermal part by 5% on average (about threefold in a rate at 250 °C). They're less sure in the most crowded states, and at a top that is no saddle. Every site is taken to cover 0.2 nm², to match the calculated one, to ignore its neighbours and to trap each molecule that strikes it while it's empty. Desorption follows from that by detailed balance. “At once” marks a constant over kT/h, about 10¹³ s⁻¹, where this theory fails and no spread is given. A reaction's rate is how fast an unreacted site is converted for good, if that were its only reaction. A product can fall back until its by-product leaves, or until a further step uses it up, which is assumed to take a second. Only the time that a site spends unreacted is counted, so a rate can exceed that step's. The rate includes the wait for a molecule, so it can't exceed the collisions, and methods that all reach that limit may still differ on the barrier. Tunnelling, other conformers and a weakly bound molecule's free gliding are left out, so the spread isn't the whole error. These are single steps on an ideal face, and not rates of growth."}, "known_errors": ["This method's transition states missed our check against measurements: r²SCAN+rVV10 put 18 of 19, mostly of small molecules on silicon and metals, lower against the gas than experiments do, and was off by 0.38 eV on average (76% of their mean size, or 3.7 decades in a rate at 250 °C), and rev-vdW-DF2 by 0.30 eV (59%). A second check judged r²SCAN+rVV10's mean errors by pass marks that we fixed beforehand. Its measurements are mostly of small molecules, and its desorptions mostly of weakly bound ones, near 200 K. The 55 free-energy barriers to desorption from metals were 22% off, mostly too high, which passes, but is no better than guessing one value for all (rev-vdW-DF2 was 30% off, mostly too low, and misses). Without Au and Ag r²SCAN+rVV10's error is 32%, which would miss. The 31 on bare oxides and graphite were 18% off, which passes (rev-vdW-DF2 was 29% off, and misses). The 20 prefactors of desorption were 1.5 decades off, mostly too high, which only just passes, but is no better than guessing one value for all. The 16 free-energy barriers to a first reaction on metals were 26% off, mostly too low, which misses (rev-vdW-DF2 was 26% off, mostly too low, and misses). The 14 free-energy barriers to a layer's decomposition on metals were 51% off, mostly too high, which misses, and is no better than guessing one value for all (rev-vdW-DF2 was 50% off, and misses). The worst was four times too high, in a perfect layer that left its fragments no free site, and 3 more layers gave no value. The 10 chances that a precursor reacts at a collision were 4.2 decades off, too high in 8, which misses, and is no better than guessing one value for all (rev-vdW-DF2 was 4.0 decades off, too high in 8, and misses). About half of those references are our estimates from the dose that saturates a face, whereas the calculation is for its best site. The 12 chances that H₂ or CH₄ reacts at a collision with a metal were 1.6 decades off, too high in 12, which passes (rev-vdW-DF2 was 1.0 decades off, too high in 10, and passes). The 43 full layers' densities were 27% off, which misses. On metals the outcome was right for 42 of 43 molecules that react on heating, and 18 of 27 that leave whole, which misses. Another 5 of its slowest cases hadn't ended. No rate was checked for a precursor of Mo, Ru or Hf, on a native oxide, or for any precursor on a layer.", "The layer is one packing in a small periodic cell, on an ideal slab, and a missing molecule repeats in every cell. A real layer has a range of gaps, and boundaries and dirt, and can spread aside to make room. A co-reactant can also change it, as by hydrolysing a silane's remaining ligands. So these numbers don't say whether a real film grows. No barrier in a layer has been checked against a measurement.", "Forty cases on layers were searched again, from another seed and with twice the effort. In r²SCAN+rVV10, 76 bound states moved by 0.06 eV on average (5% of the binding), and three were lower by 0.2 to 0.9 eV. 126 reactions' tops moved by 0.15 eV (13% of their mean distance from the gas's level): 12 were lower by 0.2 to 1.3 eV, and 14 higher by 0.2 to 1.0. So the fastest rate at 250 °C moved over a hundredfold on 17 of 75 faces. Both searches share their potentials and their rules for sites, and can miss the same path.", "Outside the rates, energies are electronic ones, extrapolated to no smearing, with no zero-point, thermal or entropy terms and no spin–orbit coupling. They hold for this slab and coverage, and the slab's size wasn't varied for this case.", "These are calculated steps on ideal slabs, and no forecast of whether or where a film grows, even where the methods agree. A rule that we built on such steps called 22 of 50 published cases of selective deposition rightly (44%), where always saying “no selectivity” gets 25.", "The Al₂O₃ slab isn't in its lowest form. The values here count from the slab as it was prepared, unless they say otherwise."], "doubts": ["This is one patch of 1.1 nm² of one glass, whose sites differ from each other and from other patches'."], "on_the_full_layer": {"the_layer_alone": {"room_above_the_roomiest_site_Å": 2.9, "gap_eV": {"r²SCAN+rVV10": 4.34, "HSE06-D3(BJ)": 5.64}, "band_edges_from_the_vacuum_eV": {"r²SCAN+rVV10": {"highest_filled": -5.87, "lowest_empty": -1.53}, "HSE06-D3(BJ)": {"highest_filled": -6.76, "lowest_empty": -1.12}}, "dipole_e_Å": 0.2}, "binding": {"value": {"quantity": "adsorption energy of the whole precursor, which is negative where it binds", "eV": {"r²SCAN+rVV10": -1.52, "HSE06-D3(BJ)": -1.45, "optB88-vdW": -1.52, "rev-vdW-DF2": -1.28, "ωB97M-V": -1.54}, "agreement": "The slab's 5 methods with dispersion agree on the sign, and span 0.26 eV, or 17% of r²SCAN+rVV10's value."}, "held_by": "bonding of its Al to an inhibitor's O", "shortest_distances_Å": {"its Al to an inhibitor's O": 1.9}, "height_of_its_Al_above_the_undisturbed_layer's_highest_heavy_atom_Å": 1.1, "bader_charge_of_the_bound_molecule_e": 0.02, "notes_on_the_results": {"doubts": ["The search met a form of the layer that lies 0.28 eV below the one that it was given, and its energies count from that."]}}, "reactions": [{"sort": "exchange of its OiPr with the face's O–H", "equation": "O–H* + AlMe₂(OiPr) → O–AlMe₂* + iPrOH", "outcome": "DFT converged a saddle, which in the learned potential leads from the whole precursor to the products. On the way in between the inhibitors, the potential found no hump that lay above both its own top of the reaction and a level 1.1 eV under the gas.", "values": [{"quantity": "energy of the saddle, from the layer and the gas apart", "eV": {"r²SCAN+rVV10": 0.79, "HSE06-D3(BJ)": 1.02, "optB88-vdW": 1.01, "rev-vdW-DF2": 1.36, "ωB97M-V": 0.69}, "agreement": "The slab's 5 methods with dispersion agree on the sign, and span 0.67 eV, or 85% of r²SCAN+rVV10's value."}, {"quantity": "barrier, from the bound precursor to the saddle", "eV": {"r²SCAN+rVV10": 2.31, "HSE06-D3(BJ)": 2.47, "optB88-vdW": 2.54, "rev-vdW-DF2": 2.64, "ωB97M-V": 2.22}, "agreement": "The slab's 5 methods with dispersion span 0.42 eV, or 18% of r²SCAN+rVV10's value."}, {"quantity": "that top less the same reaction's on the clean face, each from its own reactants apart, in its own cell and at its own best site, which needn't be the same one", "eV": {"r²SCAN+rVV10": 3.2, "HSE06-D3(BJ)": 3.43, "optB88-vdW": 3.42, "rev-vdW-DF2": 3.51, "ωB97M-V": 3.02}, "agreement": "The slab's 5 methods with dispersion agree on the sign, and span 0.49 eV, or 15% of r²SCAN+rVV10's value."}, {"quantity": "reaction energy with all the products on the surface, from the layer and the gas apart", "eV": {"r²SCAN+rVV10": 0.4, "HSE06-D3(BJ)": 0.57, "optB88-vdW": 0.59, "rev-vdW-DF2": 0.94, "ωB97M-V": 0.19}, "agreement": "The slab's 5 methods with dispersion agree on the sign, and span 0.75 eV, or 188% of r²SCAN+rVV10's value."}, {"quantity": "reaction energy with its last product in the gas, from the layer and the gas apart", "eV": {"r²SCAN+rVV10": 0.37, "HSE06-D3(BJ)": 0.33, "optB88-vdW": 0.54, "rev-vdW-DF2": 0.71, "ωB97M-V": 0.27}, "agreement": "The slab's 5 methods with dispersion agree on the sign, and span 0.44 eV, or 119% of r²SCAN+rVV10's value."}], "states": [{"state": "the reaction's top", "energy_eV": 0.79, "lengths_Å": {"H98–O154": 1.22, "Al142–O61": 1.92, "O71–H98": 1.22, "Al142–O154": 1.85}, "height_of_its_Al_above_the_undisturbed_layer's_highest_heavy_atom_Å": -2.0, "other_changes_among_the_surface's_own_bonds": "Al54–O61 parted", "bonded_neighbours_Å": {"O61": "Al80 1.79, Al86 1.91, Al142 1.92", "O71": "H98 1.22, Al87 1.76, Al86 1.86", "H98": "O71 1.22, O154 1.22", "Al142": "O154 1.85, O61 1.92, C143 1.95, C147 1.97", "O154": "H98 1.22, C152 1.45, Al142 1.85"}, "bader_charges_e": {"O61": -1.73, "O71": -1.59, "H98": 0.64, "Al142": 2.46, "O154": -1.33}, "gap_eV": {"r²SCAN+rVV10": 3.53, "HSE06-D3(BJ)": 4.33}, "dipole_e_Å": -0.2}, {"state": "the products on the surface", "energy_eV": 0.4, "lengths_Å": {"H98–O154": 0.97, "Al142–O61": 2.15, "O71–H98": 2.53, "Al142–O154": 2.07}, "height_of_its_Al_above_the_undisturbed_layer's_highest_heavy_atom_Å": -2.1, "other_changes_among_the_surface's_own_bonds": "Al65–O117 formed, and Al54–O61 parted", "bonded_neighbours_Å": {"O61": "Al80 1.74, Al86 1.82, Al142 2.15", "O71": "Al87 1.76, Al86 1.87, Al142 1.93", "H98": "O154 0.97", "Al142": "O71 1.93, O154 2.07, O61 2.15, C147 1.99, C143 2.00", "O154": "H98 0.97, C152 1.46, Al142 2.07"}, "bader_charges_e": {"O61": -1.71, "O71": -1.71, "H98": 0.63, "Al142": 2.48, "O154": -1.25}, "gap_eV": {"r²SCAN+rVV10": 3.27, "HSE06-D3(BJ)": 4.08}, "dipole_e_Å": -0.01}, {"state": "the surface without what leaves", "energy_eV": 0.37, "lengths_Å": {"Al142–O61": 1.89}, "height_of_its_Al_above_the_undisturbed_layer's_highest_heavy_atom_Å": -2.3, "other_changes_among_the_surface's_own_bonds": "Al54–O61 parted", "bonded_neighbours_Å": {"O61": "Al80 1.75, Al142 1.89, Al86 1.89", "O71": "Al87 1.77, Al86 1.86, Al142 1.88", "Al142": "O71 1.88, O61 1.89, C147 1.98, C143 1.99"}, "bader_charges_e": {"O61": -1.73, "O71": -1.72, "Al142": 2.46}, "gap_eV": {"r²SCAN+rVV10": 3.51, "HSE06-D3(BJ)": 4.26}, "dipole_e_Å": -0.25}], "positions_Å": {"the reaction's top": "O61 0.69 5.93 15.33; O71 -1.88 6.76 15.91; Al80 2.17 5.49 14.44; Al86 -0.66 7.04 14.55; Al87 -2.70 5.20 15.87; H98 -1.40 7.17 16.96; Al142 0.62 6.01 17.24; C143 2.38 6.54 17.89; H144 2.48 6.13 18.90; H145 2.52 7.62 17.97; H146 3.21 6.17 17.30; C147 -0.26 4.68 18.40; H148 -0.16 3.61 18.45; H149 -1.34 4.87 18.43; H150 0.12 5.06 19.36; C151 0.45 7.84 20.03; C152 -0.79 7.82 19.15; C153 -1.91 7.08 19.88; O154 -0.54 7.33 17.81; H155 0.17 8.32 20.97; H156 1.27 8.40 19.59; H157 0.81 6.84 20.27; H158 -1.10 8.86 19.03; H159 -2.73 6.82 19.22; H160 -1.55 6.15 20.34; H161 -2.30 7.72 20.67"}, "notes_on_the_results": {"doubts": ["The search met a form of the layer that lies 0.28 eV below the one that it was given, and its energies count from that."]}}, {"sort": "exchange of its Me with the face's O–H", "equation": "O–H* + AlMe₂(OiPr) → O–AlMe(OiPr)* + CH₄", "outcome": "Its products didn't keep their bonds as DFT relaxed them."}, {"sort": "an attack at the O that anchors the inhibitor, with a ligand going to the face's Al", "equation": "[C₂H₃O₂]* + AlMe₂(OiPr) → Me* + [C₂H₃O₂]AlMe(OiPr)*", "outcome": "DFT converged a saddle, which in the learned potential leads from the whole precursor to the products. On the way in between the inhibitors, the potential found no hump that lay above both its own top of the reaction and a level 1.1 eV under the gas.", "values": [{"quantity": "energy of the saddle, from the layer and the gas apart", "eV": {"r²SCAN+rVV10": 0.68, "HSE06-D3(BJ)": 0.79, "optB88-vdW": 0.86, "rev-vdW-DF2": 1.11, "ωB97M-V": 0.75}, "agreement": "The slab's 5 methods with dispersion agree on the sign, and span 0.43 eV, or 63% of r²SCAN+rVV10's value."}, {"quantity": "barrier, from the bound precursor to the saddle", "eV": {"r²SCAN+rVV10": 2.2, "HSE06-D3(BJ)": 2.24, "optB88-vdW": 2.38, "rev-vdW-DF2": 2.39, "ωB97M-V": 2.28}, "agreement": "The slab's 5 methods with dispersion span 0.19 eV, or 9% of r²SCAN+rVV10's value."}, {"quantity": "reaction energy with all the products on the surface, from the layer and the gas apart", "eV": {"r²SCAN+rVV10": 0.11, "HSE06-D3(BJ)": 0.21, "optB88-vdW": 0.2, "rev-vdW-DF2": 0.49, "ωB97M-V": 0.13}, "agreement": "The slab's 5 methods with dispersion agree on the sign, and span 0.38 eV, or 345% of r²SCAN+rVV10's value."}], "states": [{"state": "the reaction's top", "energy_eV": 0.68, "lengths_Å": {"Al142–O131": 2.06, "C143–Al68": 2.23, "Al142–C143": 2.22, "O131–Al68": 3.44}, "height_of_its_Al_above_the_undisturbed_layer's_highest_heavy_atom_Å": -0.9, "bonded_neighbours_Å": {"Al68": "O69 1.77, O52 1.83, O53 1.86, O84 1.93, C143 2.23", "O131": "C129 1.22, Al142 2.06", "Al142": "O154 1.77, O103 1.93, O131 2.06, C147 1.96, C143 2.22", "C143": "H145 1.08, H144 1.08, H146 1.08, Al142 2.22, Al68 2.23"}, "bader_charges_e": {"Al68": 2.56, "O131": -1.32, "Al142": 2.51, "C143": -0.79}, "gap_eV": {"r²SCAN+rVV10": 3.2, "HSE06-D3(BJ)": 3.96}, "dipole_e_Å": -0.06}, {"state": "the products on the surface", "energy_eV": 0.11, "lengths_Å": {"Al142–O131": 1.84, "C143–Al68": 2.04, "Al142–C143": 3.6, "O131–Al68": 3.68}, "height_of_its_Al_above_the_undisturbed_layer's_highest_heavy_atom_Å": -0.4, "bonded_neighbours_Å": {"Al68": "O69 1.79, O52 1.86, O53 1.93, O84 2.00, C143 2.04", "O131": "C129 1.26, Al142 1.84", "Al142": "O154 1.72, O103 1.80, O131 1.84, C147 1.95", "C143": "H144 1.09, H145 1.09, H146 1.10, Al68 2.04"}, "bader_charges_e": {"Al68": 2.54, "O131": -1.37, "Al142": 2.53, "C143": -0.57}, "gap_eV": {"r²SCAN+rVV10": 3.15, "HSE06-D3(BJ)": 4.16}, "dipole_e_Å": 0.25}], "notes_on_the_results": {"doubts": ["The search met a form of the layer that lies 0.28 eV below the one that it was given, and its energies count from that."]}}], "not_searched": ["The clean face's reaction AlMe₂(OiPr) → AlC₅H₁₃O(H)*, with what it took from the face in brackets wasn't searched here."], "rates": {"celsius": [150, 250, 350], "gas_pressure_Pa": 10, "log10_collisions_with_a_site_per_second": [4.4, 4.3, 4.3], "the_whole_molecule": {"vibrations": "estimated", "entropy_of_adsorption_J_per_mol_K_at_250_C_and_1_bar": -217, "desorption": {"log10_prefactor_per_second_at_250_C": 19.4, "arrhenius_activation_energy_eV_at_250_C": {"r²SCAN+rVV10": 1.4, "rev-vdW-DF2": 1.16, "optB88-vdW": 1.4, "HSE06-D3(BJ)": 1.33, "ωB97M-V": 1.42}, "log10_rate_constant_per_second": {"r²SCAN+rVV10": [2.7, 5.9, 8.1], "rev-vdW-DF2": [5.6, 8.2, 10.0], "optB88-vdW": [2.7, 5.9, 8.1], "HSE06-D3(BJ)": [3.6, 6.6, 8.7], "ωB97M-V": [2.5, 5.8, 7.9], "spread": [3.1, 2.4, 2.1]}}, "log10_share_of_sites_taken_if_it_did_not_react": {"r²SCAN+rVV10": [0.0, -1.6, -3.8], "rev-vdW-DF2": [-1.2, -3.9, -5.7], "optB88-vdW": [0.0, -1.6, -3.8], "HSE06-D3(BJ)": [-0.1, -2.3, -4.4], "ωB97M-V": [0.0, -1.4, -3.6], "spread": [1.2, 2.5, 2.1]}}, "reactions": [{"equation": "O–H* + AlMe₂(OiPr) → O–AlMe₂* + iPrOH", "vibrations": "calculated and estimated", "over_its_transition_state_from_the_bound_molecule": {"log10_prefactor_per_second_at_250_C": 9.7, "arrhenius_activation_energy_eV_at_250_C": {"r²SCAN+rVV10": 2.26, "rev-vdW-DF2": 2.59, "optB88-vdW": 2.49, "HSE06-D3(BJ)": 2.42, "ωB97M-V": 2.18}, "log10_rate_constant_per_second": {"r²SCAN+rVV10": [-17.2, -12.1, -8.6], "rev-vdW-DF2": [-21.1, -15.2, -11.2], "optB88-vdW": [-19.9, -14.2, -10.4], "HSE06-D3(BJ)": [-19.1, -13.6, -9.8], "ωB97M-V": [-16.2, -11.3, -7.9], "spread": [4.9, 3.9, 3.3]}}, "log10_reverse_rate_constant_per_second": {"r²SCAN+rVV10": [9.2, 10.0, 10.5], "rev-vdW-DF2": [8.9, 9.7, 10.3], "optB88-vdW": [8.8, 9.6, 10.2], "HSE06-D3(BJ)": [8.6, 9.5, 10.0], "ωB97M-V": [8.1, 9.0, 9.7], "spread": [1.1, 1.0, 0.8]}, "log10_chance_that_a_colliding_molecule_reacts_before_it_leaves": {"r²SCAN+rVV10": [-19.9, -18.0, -16.7], "rev-vdW-DF2": [-26.7, -23.5, -21.3], "optB88-vdW": [-22.6, -20.2, -18.5], "HSE06-D3(BJ)": [-22.7, -20.2, -18.5], "ωB97M-V": [-18.7, -17.0, -15.8], "spread": [8.0, 6.5, 5.5]}, "log10_rate_per_site_per_second_if_it_were_the_only_reaction": {"r²SCAN+rVV10": [-17.2, -13.7, -12.4], "rev-vdW-DF2": [-22.4, -19.2, -17.0], "optB88-vdW": [-19.9, -15.8, -14.2], "HSE06-D3(BJ)": [-19.2, -15.9, -14.2], "ωB97M-V": [-16.2, -12.7, -11.5], "spread": [6.2, 6.5, 5.5]}}, {"equation": "[C₂H₃O₂]* + AlMe₂(OiPr) → Me* + [C₂H₃O₂]AlMe(OiPr)*, where the inhibitor's group is in square brackets", "note": "By r²SCAN+rVV10 at 150 °C its product mostly falls back, so its rate rests on the assumed further step, and would be higher if that is quicker.", "vibrations": "estimated", "over_its_transition_state_from_the_bound_molecule": {"log10_prefactor_per_second_at_250_C": 9.8, "log10_rate_constant_per_second": {"r²SCAN+rVV10": [-16.4, -11.4, -8.0], "rev-vdW-DF2": [-18.6, -13.2, -9.5], "optB88-vdW": [-18.6, -13.1, -9.5], "HSE06-D3(BJ)": [-16.9, -11.8, -8.3], "ωB97M-V": [-17.4, -12.2, -8.7], "spread": [2.2, 1.8, 1.5]}}, "log10_rate_per_site_per_second_if_it_were_the_only_reaction": {"r²SCAN+rVV10": [-21.4, -19.3, -18.9], "rev-vdW-DF2": [-24.3, -22.9, -22.0], "optB88-vdW": [-22.5, -20.2, -19.7], "HSE06-D3(BJ)": [-21.8, -20.3, -19.7], "ωB97M-V": [-21.9, -19.5, -19.1], "spread": [2.9, 3.6, 3.1]}}]}}, "on_the_layer_with_one_molecule_missing": {"the_layer_alone": {"room_above_the_roomiest_site_Å": 3.0, "gap_eV": {"r²SCAN+rVV10": 4.68, "HSE06-D3(BJ)": 5.75}, "band_edges_from_the_vacuum_eV": {"r²SCAN+rVV10": {"highest_filled": -5.97, "lowest_empty": -1.29}, "HSE06-D3(BJ)": {"highest_filled": -6.79, "lowest_empty": -1.04}}, "dipole_e_Å": 0.28}, "binding": {"value": {"quantity": "adsorption energy of the whole precursor, which is negative where it binds", "eV": {"r²SCAN+rVV10": -1.69, "HSE06-D3(BJ)": -1.62, "optB88-vdW": -1.69, "rev-vdW-DF2": -1.4, "ωB97M-V": -1.73}, "agreement": "The slab's 5 methods with dispersion agree on the sign, and span 0.33 eV, or 20% of r²SCAN+rVV10's value."}, "held_by": "bonding of its Al to an inhibitor's O", "shortest_distances_Å": {"its Al to an inhibitor's O": 1.9}, "height_of_its_Al_above_the_undisturbed_layer's_highest_heavy_atom_Å": -0.6, "bader_charge_of_the_bound_molecule_e": 0.03, "notes_on_the_results": {"doubts": ["The search met a form of the layer that lies 0.39 eV below the one that it was given, and its energies count from that."]}}, "reactions": [{"sort": "exchange of its OiPr with the face's O–H", "equation": "O–H* + AlMe₂(OiPr) → O–AlMe₂* + iPrOH", "outcome": "DFT converged a saddle, which in the learned potential leads from the whole precursor to the products.", "doubts": ["Some of these results are doubtful; see the notes after them."], "values": [{"quantity": "energy of the saddle, from the layer and the gas apart", "eV": {"r²SCAN+rVV10": 0.02, "HSE06-D3(BJ)": 0.08, "optB88-vdW": -0.04, "rev-vdW-DF2": 0.35, "ωB97M-V": -0.03}, "agreement": "The slab's 5 methods with dispersion disagree on the sign, and span 0.39 eV."}, {"quantity": "barrier, from the bound precursor to the saddle", "eV": {"r²SCAN+rVV10": 1.71, "HSE06-D3(BJ)": 1.69, "optB88-vdW": 1.65, "rev-vdW-DF2": 1.74, "ωB97M-V": 1.69}, "agreement": "The slab's 5 methods with dispersion span 0.09 eV, or 5% of r²SCAN+rVV10's value."}, {"quantity": "that top less the same reaction's on the clean face, each from its own reactants apart, in its own cell and at its own best site, which needn't be the same one", "eV": {"r²SCAN+rVV10": 2.43, "HSE06-D3(BJ)": 2.49, "optB88-vdW": 2.37, "rev-vdW-DF2": 2.5, "ωB97M-V": 2.29}, "agreement": "The slab's 5 methods with dispersion agree on the sign, and span 0.21 eV, or 9% of r²SCAN+rVV10's value."}, {"quantity": "reaction energy with all the products on the surface, from the layer and the gas apart", "eV": {"r²SCAN+rVV10": -0.78, "HSE06-D3(BJ)": -0.75, "optB88-vdW": -0.82, "rev-vdW-DF2": -0.41, "ωB97M-V": -0.94}, "agreement": "The slab's 5 methods with dispersion agree on the sign, and span 0.53 eV, or 68% of r²SCAN+rVV10's value."}, {"quantity": "reaction energy with its last product in the gas, from the layer and the gas apart", "eV": {"r²SCAN+rVV10": -0.58, "HSE06-D3(BJ)": -0.72, "optB88-vdW": -0.57, "rev-vdW-DF2": -0.39, "ωB97M-V": -0.63}, "agreement": "The slab's 5 methods with dispersion agree on the sign, and span 0.33 eV, or 57% of r²SCAN+rVV10's value."}], "states": [{"state": "the reaction's top", "energy_eV": 0.02, "lengths_Å": {"H101–O149": 1.26, "Al137–O84": 2.04, "O84–H101": 1.19, "Al137–O149": 1.81}, "height_of_its_Al_above_the_undisturbed_layer's_highest_heavy_atom_Å": -3.1, "other_changes_among_the_surface's_own_bonds": "Al80–O105 formed, and Al63–O105 parted", "bonded_neighbours_Å": {"O84": "H101 1.19, Al82 1.94, Al73 1.97, Al137 2.04", "H101": "O84 1.19, Al137 1.97", "Al137": "O149 1.81, O84 2.04, C138 1.94, C142 1.96, H101 1.97", "O149": "C147 1.42, Al137 1.81"}, "bader_charges_e": {"O84": -1.6, "H101": 0.62, "Al137": 2.44, "O149": -1.36}, "gap_eV": {"r²SCAN+rVV10": 4.06, "HSE06-D3(BJ)": 4.87}, "dipole_e_Å": 0.24}, {"state": "the products on the surface", "energy_eV": -0.78, "lengths_Å": {"H101–O149": 0.97, "Al137–O84": 1.82, "O84–H101": 2.47, "Al137–O149": 1.95}, "height_of_its_Al_above_the_undisturbed_layer's_highest_heavy_atom_Å": -3.3, "other_changes_among_the_surface's_own_bonds": "Al80–O105 formed, and Al63–O105 parted", "bonded_neighbours_Å": {"O84": "Al137 1.82, Al82 1.88, Al73 1.88", "H101": "O149 0.97", "Al137": "O84 1.82, O149 1.95, C138 1.95, C142 1.97", "O149": "H101 0.97, C147 1.46, Al137 1.95"}, "bader_charges_e": {"O84": -1.72, "H101": 0.62, "Al137": 2.46, "O149": -1.26}, "gap_eV": {"r²SCAN+rVV10": 4.06, "HSE06-D3(BJ)": 4.86}, "dipole_e_Å": 0.48}, {"state": "the surface without what leaves", "energy_eV": -0.58, "lengths_Å": {"Al137–O84": 1.79}, "height_of_its_Al_above_the_undisturbed_layer's_highest_heavy_atom_Å": -3.2, "other_changes_among_the_surface's_own_bonds": "Al80–O105 formed, and Al63–O105 parted", "bonded_neighbours_Å": {"O84": "Al137 1.79, Al73 1.84, Al82 1.84", "Al137": "O84 1.79, O111 1.93, C138 1.94, C142 1.96"}, "bader_charges_e": {"O84": -1.72, "Al137": 2.46}, "gap_eV": {"r²SCAN+rVV10": 4.29, "HSE06-D3(BJ)": 5.31}, "dipole_e_Å": 0.21}], "notes_on_the_results": {"doubts": ["The search met a form of the layer that lies 0.39 eV below the one that it was given, and its energies count from that.", "The search moved inhibitors by up to 4.3 Å across the face, and the energies include that. No barrier to those moves was calculated, so the layer may block more than this shows."]}}, {"sort": "exchange of its Me with the face's O–H", "equation": "O–H* + AlMe₂(OiPr) → O–AlMe(OiPr)* + CH₄"}, {"sort": "an attack at the O that anchors the inhibitor, with a ligand going to the face's Al", "equation": "[C₂H₃O₂]* + AlMe₂(OiPr) → Me* + [C₂H₃O₂]AlMe(OiPr)*", "outcome": "DFT converged a saddle. On the way in between the inhibitors, the potential found no hump that lay above both its own top of the reaction and a level 1.1 eV under the gas.", "doubts": ["Some of these results are doubtful; see the notes after them."], "values": [{"quantity": "energy of the saddle, from the layer and the gas apart", "eV": {"r²SCAN+rVV10": 0.37, "HSE06-D3(BJ)": 0.32, "optB88-vdW": 0.24, "rev-vdW-DF2": 0.56, "ωB97M-V": 0.28}, "agreement": "The slab's 5 methods with dispersion agree on the sign, and span 0.32 eV, or 86% of r²SCAN+rVV10's value."}, {"quantity": "barrier, from the bound precursor to the saddle", "eV": {"r²SCAN+rVV10": 2.06, "HSE06-D3(BJ)": 1.94, "optB88-vdW": 1.93, "rev-vdW-DF2": 1.95, "ωB97M-V": 2.01}, "agreement": "The slab's 5 methods with dispersion span 0.13 eV, or 6% of r²SCAN+rVV10's value."}, {"quantity": "reaction energy with all the products on the surface, from the layer and the gas apart", "eV": {"r²SCAN+rVV10": -0.35, "HSE06-D3(BJ)": -0.37, "optB88-vdW": -0.56, "rev-vdW-DF2": -0.19, "ωB97M-V": -0.44}, "agreement": "The slab's 5 methods with dispersion agree on the sign, and span 0.37 eV, or 106% of r²SCAN+rVV10's value."}], "states": [{"state": "the reaction's top", "energy_eV": 0.37, "lengths_Å": {"Al137–O111": 1.84, "C138–Al73": 2.16, "Al137–C138": 2.28, "O111–Al73": 1.99}, "height_of_its_Al_above_the_undisturbed_layer's_highest_heavy_atom_Å": -2.1, "other_changes_among_the_surface's_own_bonds": "O57–Al73 and Al63–O105 parted", "bonded_neighbours_Å": {"Al73": "O84 1.85, O76 1.88, O78 1.88, O111 1.99, C138 2.16", "O111": "C110 1.31, Al137 1.84, Al73 1.99", "Al137": "O149 1.71, O111 1.84, O126 2.39, C142 1.95, C138 2.28", "C138": "H141 1.09, H139 1.10, H140 1.10, Al73 2.16, Al137 2.28"}, "bader_charges_e": {"Al73": 2.58, "O111": -1.48, "Al137": 2.51, "C138": -0.78}, "gap_eV": {"r²SCAN+rVV10": 3.8, "HSE06-D3(BJ)": 5.1}, "dipole_e_Å": 0.52}, {"state": "the products on the surface", "energy_eV": -0.35, "lengths_Å": {"Al137–O111": 1.85, "C138–Al73": 1.96, "Al137–C138": 3.54, "O111–Al73": 2.36}, "height_of_its_Al_above_the_undisturbed_layer's_highest_heavy_atom_Å": -1.9, "other_changes_among_the_surface's_own_bonds": "O57–Al73 and Al63–O105 parted", "bonded_neighbours_Å": {"Al73": "O84 1.84, O78 1.86, O76 1.90, O111 2.36, C138 1.96", "O111": "C110 1.31, Al137 1.85, Al73 2.36", "Al137": "O149 1.72, O126 1.83, O111 1.85, C142 1.94", "C138": "H140 1.09, H139 1.10, H141 1.10, Al73 1.96"}, "bader_charges_e": {"Al73": 2.53, "O111": -1.43, "Al137": 2.52, "C138": -0.68}, "gap_eV": {"r²SCAN+rVV10": 3.36, "HSE06-D3(BJ)": 4.61}, "dipole_e_Å": 0.55}], "notes_on_the_results": {"doubts": ["Its saddle wasn't followed down to the reactants and the products.", "The search met a form of the layer that lies 0.39 eV below the one that it was given, and its energies count from that."]}}], "not_searched": ["The clean face's reaction AlMe₂(OiPr) → AlC₅H₁₃O(H)*, with what it took from the face in brackets wasn't searched here."], "rates": {"celsius": [150, 250, 350], "gas_pressure_Pa": 10, "log10_collisions_with_a_site_per_second": [4.4, 4.3, 4.3], "the_whole_molecule": {"vibrations": "estimated", "entropy_of_adsorption_J_per_mol_K_at_250_C_and_1_bar": -223, "desorption": {"log10_prefactor_per_second_at_250_C": 19.8, "arrhenius_activation_energy_eV_at_250_C": {"r²SCAN+rVV10": 1.57, "rev-vdW-DF2": 1.27, "optB88-vdW": 1.57, "HSE06-D3(BJ)": 1.49, "ωB97M-V": 1.61}, "log10_rate_constant_per_second": {"r²SCAN+rVV10": [1.0, 4.6, 7.0], "rev-vdW-DF2": [4.6, 7.5, 9.4], "optB88-vdW": [1.1, 4.7, 7.1], "HSE06-D3(BJ)": [1.9, 5.4, 7.7], "ωB97M-V": [0.6, 4.3, 6.8], "spread": [4.0, 3.2, 2.6]}}, "log10_share_of_sites_taken_if_it_did_not_react": {"r²SCAN+rVV10": [0.0, -0.5, -2.7], "rev-vdW-DF2": [-0.4, -3.2, -5.2], "optB88-vdW": [0.0, -0.5, -2.8], "HSE06-D3(BJ)": [0.0, -1.1, -3.4], "ωB97M-V": [0.0, -0.3, -2.5], "spread": [0.4, 2.9, 2.7]}}, "reactions": [{"equation": "O–H* + AlMe₂(OiPr) → O–AlMe₂* + iPrOH", "vibrations": "calculated and estimated", "over_its_transition_state_from_the_bound_molecule": {"log10_prefactor_per_second_at_250_C": 11.3, "log10_rate_constant_per_second": {"r²SCAN+rVV10": [-8.0, -4.3, -1.8], "rev-vdW-DF2": [-8.3, -4.6, -2.0], "optB88-vdW": [-7.3, -3.7, -1.3], "HSE06-D3(BJ)": [-7.8, -4.1, -1.6], "ωB97M-V": [-7.8, -4.1, -1.6], "spread": [1.0, 0.9, 0.7]}}, "log10_rate_per_site_per_second_if_it_were_the_only_reaction": {"r²SCAN+rVV10": [-8.0, -4.8, -4.5], "rev-vdW-DF2": [-8.7, -7.7, -7.2], "optB88-vdW": [-7.3, -4.2, -4.1], "HSE06-D3(BJ)": [-7.8, -5.2, -5.0], "ωB97M-V": [-7.8, -4.4, -4.1], "spread": [1.4, 3.5, 3.1]}}, {"equation": "O–H* + AlMe₂(OiPr) → O–AlMe(OiPr)* + CH₄"}, {"equation": "[C₂H₃O₂]* + AlMe₂(OiPr) → Me* + [C₂H₃O₂]AlMe(OiPr)*, where the inhibitor's group is in square brackets", "note": "By r²SCAN+rVV10 at 150 °C its product mostly falls back, so its rate rests on the assumed further step, and would be higher if that is quicker.", "vibrations": "estimated", "over_its_transition_state_from_the_bound_molecule": {"log10_prefactor_per_second_at_250_C": 10.9, "log10_rate_constant_per_second": {"r²SCAN+rVV10": [-13.6, -8.9, -5.7], "rev-vdW-DF2": [-12.3, -7.9, -4.9], "optB88-vdW": [-12.0, -7.7, -4.7], "HSE06-D3(BJ)": [-12.1, -7.7, -4.7], "ωB97M-V": [-13.0, -8.4, -5.3], "spread": [1.6, 1.2, 1.0]}}, "log10_rate_per_site_per_second_if_it_were_the_only_reaction": {"r²SCAN+rVV10": [-17.3, -14.7, -14.8], "rev-vdW-DF2": [-16.1, -16.1, -16.2], "optB88-vdW": [-14.8, -12.7, -13.2], "HSE06-D3(BJ)": [-16.2, -14.4, -14.7], "ωB97M-V": [-16.7, -14.0, -14.2], "spread": [2.5, 3.4, 3.0]}}]}}, "run_times": ["annealing of the layer with the learned potential PET-MAD and D3(BJ), 2 runs (136 to 141 atoms): 583 to 832 s each on 16 vCPUs (AMD EPYC, Intel Xeon).", "search for the precursor's poses on the layer with the learned potential PET-MAD and D3(BJ), 2 runs (156 to 161 atoms): 748 to 1,028 s each on 16 vCPUs (AMD EPYC, Intel Xeon).", "search for the precursor's reaction in the layer with the learned potential PET-MAD and D3(BJ), 6 runs (156 to 161 atoms): 2,233 to 4,535 s each on 16 vCPUs (AMD EPYC, Intel Xeon).", "r²SCAN+rVV10 relaxation of a molecule in the DFT code, with the learned potential PET-MAD choosing the steps, 3 runs (5 to 20 atoms): 23 to 69 s each on 8 vCPUs (AMD EPYC, Intel Xeon).", "r²SCAN+rVV10 single point of a molecule in the DFT code, with a search for lower electronic states, 3 runs (5 to 20 atoms): 23 to 40 s each on 8 vCPUs (AMD EPYC).", "r²SCAN+rVV10 relaxation, with the learned potential PET-MAD choosing the steps, 22 runs (136 to 161 atoms): 24 to 140 s each on 16 vCPUs (AMD EPYC, Intel Xeon).", "anneals by molecular dynamics, and relaxations with a learned potential, and not DFT, 9 runs (156 to 161 atoms): 140 to 201 s each on one shared H100.", "r²SCAN+rVV10 single point, with a search for lower electronic states, 17 runs (136 to 161 atoms): 41 to 201 s each on 16 vCPUs (AMD EPYC, Intel Xeon).", "r²SCAN+rVV10 search for a saddle in the DFT code, with the learned potential PET-MAD choosing the steps, 6 runs (156 to 161 atoms): 65 to 378 s each on 16 vCPUs (AMD EPYC, Intel Xeon).", "rev-vdW-DF2 single point, with a search for lower electronic states, 2 runs (136 to 141 atoms): 55 to 57 s each on 16 vCPUs (AMD EPYC).", "optB88-vdW single point, with a search for lower electronic states, 2 runs (136 to 141 atoms): 60 to 63 s each on 16 vCPUs (AMD EPYC).", "HSE06-D3(BJ) single point, with a search for lower electronic states, 2 runs (136 to 141 atoms): 14 to 24 s each on one H200.", "ωB97M-V single point, with a search for lower electronic states, 2 runs (136 to 141 atoms): 32 to 37 s each on one H200.", "rev-vdW-DF2 single point of a molecule in the DFT code, with a search for lower electronic states, 3 runs (5 to 20 atoms): 16 to 150 s each on 8 vCPUs (AMD EPYC, Intel Xeon).", "optB88-vdW single point of a molecule in the DFT code, with a search for lower electronic states, 3 runs (5 to 20 atoms): 17 to 40 s each on 8 vCPUs (AMD EPYC).", "HSE06-D3(BJ) single point of a molecule in the DFT code, with a search for lower electronic states (20 atoms): 12 s on one H100.", "ωB97M-V single point of a molecule in the DFT code, with a search for lower electronic states (20 atoms): 17 s on one H100.", "HSE06-D3(BJ) single point of a molecule in the DFT code, with a search for lower electronic states, 2 runs (5 to 12 atoms): 14 to 29 s each on 8 vCPUs (AMD EPYC).", "ωB97M-V single point of a molecule in the DFT code, with a search for lower electronic states, 2 runs (5 to 12 atoms): 60 to 65 s each on 8 vCPUs (AMD EPYC).", "rev-vdW-DF2 single points on 6 structures in the DFT code, with a search for lower electronic states (161 atoms): 251 s on 16 vCPUs (AMD EPYC).", "optB88-vdW single points on 6 structures in the DFT code, with a search for lower electronic states (161 atoms): 250 s on 16 vCPUs (AMD EPYC).", "HSE06-D3(BJ) single points on 6 structures in the DFT code, with a search for lower electronic states (161 atoms): 1,027 s on 16 vCPUs (AMD EPYC).", "ωB97M-V single points on 6 structures in the DFT code, with a search for lower electronic states (161 atoms): 12,618 s on 16 vCPUs (Intel Xeon).", "r²SCAN+rVV10 force constants by finite differences in the DFT code, 9 runs (136 to 161 atoms): 221 to 1,788 s each on 16 vCPUs (AMD EPYC, Intel Xeon).", "r²SCAN+rVV10 force constants by finite differences in the DFT code (20 atoms): 1,429 s on 8 vCPUs (Intel Xeon).", "rev-vdW-DF2 single points on 9 structures in the DFT code, with a search for lower electronic states (156 atoms): 1,060 s on 16 vCPUs (Intel Xeon).", "optB88-vdW single points on 9 structures in the DFT code, with a search for lower electronic states (156 atoms): 849 s on 16 vCPUs (Intel Xeon).", "HSE06-D3(BJ) single points on 9 structures in the DFT code, with a search for lower electronic states (156 atoms): 5,316 s on 16 vCPUs (Intel Xeon).", "ωB97M-V single points on 9 structures in the DFT code, with a search for lower electronic states (156 atoms): 5,384 s on 16 vCPUs (AMD EPYC)."]}